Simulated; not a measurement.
{"formula": "Ba6PdPtIn", "space_group": "P312", "property": "Bader charges", "method": {"name": "r²SCAN, with Bader's analysis of the density", "program": "our DFT code", "known_error": "In our tests on over 100 crystals, our DFT code's and VASP's mean charges of an element differed by 0.01 e in the median, and by about 0.3 e at most, in perchlorates, where our DFT code's match a calculation with all the electrons."}, "notes": ["A Bader charge is not an oxidation state: in a salt it's usually smaller, and in an alloy it also counts how the atoms share the space.", "Our own script averages the atoms' charges, and gives any maximum of the density on a bond between two like atoms of a non-metal or metalloid to those atoms.", "Electrons between the atoms, as in an electride, count as an atom's unless the density has a maximum there.", "The values leave out spin–orbit coupling."], "values": {"mean_charges_e": {"Ba": 0.98, "Pd": -1.78, "Pt": -1.95, "In": -2.15}, "mean_basin_volumes_Å3": {"Ba": 42.6, "Pd": 48.8, "Pt": 49.6, "In": 84.1}}, "structure": {"cell": {"a": 8.134, "c": 7.647}, "sites": [["Ba", "6l", 0.028, 0.3369, 0.2338], ["Pd", "1a", 0, 0, 0], ["Pt", "1c", "1/3", "2/3", 0], ["In", "1f", "2/3", "1/3", 0.5]], "relaxed_in": "r²SCAN", "starting_structure": "a calculated one from the Alexandria database"}, "ground_state": {"method": "r²SCAN", "program": "our DFT code", "energy_above_hull_meV_per_atom": 63, "magnetic_order": "none"}, "run_times": {"this_property": ["Our DFT code, r²SCAN single point with Bader charges (9 atoms, 252 k-points): 68 s on 4 vCPUs (AMD EPYC)."]}}